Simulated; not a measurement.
{"formula": "Cu3ZnFe4O12", "space_group": "Im-3", "property": "electric field gradients and quadrupole couplings", "method": {"name": "r²SCAN+U (U = 3 eV on Cu and 2.5 eV on Fe)", "program": "dft", "known_error": "In our tests on 74 crystals, none a known magnet or with a U, 83 quadrupole couplings lay typically 10% from the measured ones, but small ones can be far off, and in four salts with nearly degenerate d orbitals Fe's Mössbauer splittings were mostly 1.6 to 3 times too large."}, "notes": ["The gradients are for atoms at rest. Vzz is the tensor's principal value of largest size. A coupling is the size of eQVzz/h, for the isotope's tabulated quadrupole moment Q (Stone, IAEA, INDC(NDS)-0833, 2021).", "The remaining notes are on the crystal's structure and ground state.", "r²SCAN+U can choose the wrong magnetic order, or give one to a crystal that really has none."], "caution": "Some of these results are doubtful; see the notes after them.", "values": {"sites": {"Cu": {"Vzz_1e21_V_per_m2": -12.5, "asymmetry": 0.25, "Vzz_axis": "along ⟨100⟩", "isotope": "63Cu", "quadrupole_coupling_size_MHz": 66.7, "highest_NQR_line_MHz": 33.7}, "Zn": {"Vzz_1e21_V_per_m2": -1.21, "asymmetry": 0.0, "isotope": "67Zn", "quadrupole_coupling_size_MHz": 3.57, "highest_NQR_line_MHz": 1.07}, "Fe": {"Vzz_1e21_V_per_m2": -3.01, "asymmetry": 0.61}, "O": {"Vzz_1e21_V_per_m2": -9.88, "asymmetry": 0.36, "isotope": "17O", "quadrupole_coupling_size_MHz": 6.12, "highest_NQR_line_MHz": 1.79}}}, "structure": {"cell": {"a": 7.308}, "sites": [["Cu", "6b", 0, 0.5, 0.5], ["Zn", "2a", 0, 0, 0], ["Fe", "8c", 0.25, 0.25, 0.25], ["O", "24g", 0, 0.1684, 0.3107]], "relaxed_in": "r²SCAN+U (U = 3 eV on Cu and 2.5 eV on Fe)", "starting_structure": "a calculated one from the Alexandria database"}, "ground_state": {"method": "r²SCAN+U", "program": "dft", "energy_above_hull_meV_per_atom": 156, "magnetic_order": "ferrimagnetic"}, "notes_on_the_results": {"notes": ["By Löwdin's projections, Cu's d orbitals hold 9.20 electrons, and dxy + dx²−y² − (dxz + dyz)/2 − dz² is −0.68, with z along the axis of Vzz. These counts move charge from anions to cations, so they compare only between sites with like neighbours, and to about 0.03 electron. A positive imbalance makes Vzz more positive, but uneven p orbitals, which aren't counted, often outweigh it.", "At Zn, Fe and O, a coarser mesh of k-points may change the gradient by up to a quarter, or by 0.04 × 10²¹ V/m² where it is small.", "The gradients are those of the magnetic state, whose order, uneven filling of the orbitals or slight distortion can give a site a gradient or an asymmetry that the structure's symmetry forbids. Where it makes a site's atoms differ, the largest is given. Vzz runs from −3.01 to −0.94 at Fe and from −9.88 to +8.32 at O. An NQR line leaves out the hyperfine field of that order, which would split it.", "The remaining notes are on the crystal's structure and ground state.", "In its magnetic order, a distortion strains the crystal by up to 0.6% and shifts atoms by up to 0.05 Å, which is averaged out in the structure that is given.", "The electrons with a U may settle in several states, and this is the lowest that a search found in this cell.", "The crystal comes out as a metal with its U, which suits insulators: a U favours moments, and an order of charges or orbitals that would open a gap can be missed."]}, "run_times": {"this_property": ["r²SCAN+U single point with electric field gradients, 2 runs (20 atoms, spin-polarised): 86 s (8×8×8 k-mesh) and 2.4 min (10×10×10 k-mesh) on 16 vCPUs (Intel Xeon).", "r²SCAN+U single point (20 atoms, 8×8×8 k-mesh, spin-polarised): 99 s on 16 vCPUs (Intel Xeon).", "Together these used 87 vCPU-minutes."]}}